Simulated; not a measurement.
{"material": "amorphous MgAl₂O₄", "defect": "electrons trapped by the film itself, singly and as a closed-shell pair", "method": "These results are calculated by density functional theory, in the hybrid HSE06 unless a key names another functional. The film is modelled by 6 periodic cells, with no surface, which were chosen from 8 for a low energy and a wide gap. First the learned potential PET-MAD-S 1.6 quenched them from the melt at about 60 K/ps, with springs to keep hot anions from pairing. r²SCAN then aged each by keeping whichever of over 100 local disturbances lowered it, and r²SCAN+rVV10 relaxed it to zero stress. Plain r²SCAN then relaxed its atoms once more. Each site is one cell, with the deepest trap that was found in it at each charge. A pair can lie elsewhere than a single carrier, or switch several bonds, so U needn't be one trap's. Our plane-wave PAW DFT code relaxed each charge at fixed volume and spin, first in r²SCAN (500 eV) from distorted starts and from the neighbouring charges' structures, and then in HSE06 (450 eV) from the best of those, at the k-point (¼, ¼, ¼), with Γ too for the band edges. Spin–orbit coupling and zero-point motion are left out. Charged cells have Kumagai and Oba's correction, and vertical levels that of Gake et al., both in our own code, with the film's dielectric constants from perturbation theory in r²SCAN, at Γ in one to three of its cells.", "known_error": "In our tests, mostly on vacancies, H and main-group guests in oxides and nitrides, a site's thermodynamic level in HSE06 moved by 0.05 eV in VASP at the same structures (root mean square), by 0.2 in a cell four times as large, and by 0.2 with 60% more starts, which moved a mean of six sites by 0.1. Most hardly moved, and a few by 1 eV or more. Those starts moved HSE06's vertical levels by 0.4 eV, and formation energies in both HSE06 and r²SCAN by 0.2, apart from two sites in Si₃N₄. Where we compared them, HSE06's gaps of such cells lay from about 1.5 eV under measured ones (SiO₂ and AlN) to about 1 over (Nb₂O₅), so whether a level near an edge is in a real film's gap isn't settled.", "check_against_measurements": "In HSE06, eleven vertical levels in amorphous oxides were 0.9 eV from measured absorption, photoemission and detrapping energies (root mean square), which misses our bar of 0.6, though an absorption also has the attraction that these leave out. The error in a change was 1.2 eV, against 2.1 for predicting none. HSE06's thermodynamic levels in two silicate glasses failed against redox potentials in melts: under 80% of pairs were in order, and changes were worse than predicting none. A melt compensates each charge and these cells don't, and the errors follow the defect's charge, by about 1 eV for each unit.", "definitions": "A level is the Fermi level at which two relaxed charges are equal in energy, whatever barrier lies between them. A vertical level keeps the atoms of its first charge, and has no attraction between electron and hole. Each method's edges are its own highest filled and lowest empty levels of the same cell with nothing added. They can be tail states, and they and the film's own traps can lie on the miscoordinated atoms that a fast quench leaves. U is the level at which a charge gains an electron less that at which it loses one. A carrier counts as spread if under about half of it lies in a sphere of 15 atoms' volume. So small a cell can't hold a shallow, hydrogen-like state. A state with no unpaired electron is spin-restricted. Each method has its own state of each charge, which is the lowest that it found, except that one with a spread carrier has to be 0.7 eV lower to count. Charges that weren't tried can be lower, as the film itself can trap further carriers. A bond is any contact within 0.45 Å of the covalent radii's sum that no third atom bridges at over 80°. An atom's spin or share is that in its Voronoi cell.", "charges_tried": ["0", "−1", "−2"], "site": "3 of 6", "the_host_cells_atoms_by_number_of_bonds_in_r2scan": {"Al": {"4": 21, "5": 7, "6": 2}, "Mg": {"4": 1, "5": 12, "6": 2}, "O": {"2": 1, "3": 33, "4": 24, "5": 2}}, "structure_before_relaxing_made_from_the_r2scan_host": {"lattice_angstrom": [[10.257, -0.256, -0.118], [-0.259, 10.876, 0.151], [-0.118, 0.155, 10.275]], "positions_angstrom": {"Al1": [0.08, 9.85, 8.34], "Al2": [6.68, 8.64, 2.42], "Al3": [3.93, 1.21, 4.32], "Al4": [9.48, 2.02, 6.4], "Al5": [6.28, 7.71, 5.24], "Al6": [9.36, 8.42, 5.81], "Al7": [4.27, 3.64, 5.58], "Al8": [3.64, 8.59, 7.14], "Al9": [1.14, 7.04, 7.9], "Al10": [1.78, 1.08, 2.44], "Al11": [5.8, 4.53, 0.41], "Al12": [5.27, 0.43, 6.73], "Al13": [1.16, 3.9, 8.46], "Al14": [3.77, 10.62, 1.13], "Al15": [3.07, 3.81, 2.87], "Al16": [6.64, 5.72, 3.09], "Al17": [9.56, 0.28, 4.12], "Al18": [2.87, 5.58, 10.23], "Al19": [6.79, 10.56, 4.98], "Al20": [8.69, 4.76, 9.25], "Al21": [5.14, 2.03, 1.68], "Al22": [5.71, 8.4, 9.66], "Al23": [9.44, 7.4, 2.66], "Al24": [7.99, 2.78, 1.18], "Al25": [7.28, 2.84, 4.12], "Al26": [9.57, 4.56, 3.01], "Al27": [2.18, 1.19, 9.65], "Al28": [8.18, 6.97, 7.84], "Al29": [7.14, -0.04, 0.46], "Al30": [7.73, 10.25, 8.13], "Mg31": [1.93, 0.37, 6.34], "Mg32": [3.72, 7.47, 2.18], "Mg33": [9.62, 1.3, 9.29], "Mg34": [0.47, 7.15, 0.47], "Mg35": [3.81, 6.49, 5.07], "Mg36": [9.17, 4.87, 5.99], "Mg37": [2.66, 8.81, 10.04], "Mg38": [5.04, 6.29, 7.92], "Mg39": [1.63, 9.12, 3.28], "Mg40": [6.68, 3.42, 6.85], "Mg41": [9.62, 10.1, 1.17], "Mg42": [0.87, 3.24, 1.13], "Mg43": [4.36, 3.18, 8.61], "Mg44": [1.13, 6.76, 5.01], "Mg45": [1.37, 3.26, 5.03], "O46": [3.25, 1.27, 1.29], "O47": [4.48, 5.37, 9.58], "O48": [2.63, 7.43, 3.85], "O49": [1.04, 8.44, 9.01], "O50": [4.62, 4.54, 7.04], "O51": [3.19, 4.61, 4.5], "O52": [8.31, 3.09, 5.68], "O53": [8.67, 1.04, 7.57], "O54": [1.17, 0.63, 8.26], "O55": [7.57, 4.23, 0.18], "O56": [0.3, 1.49, 5.36], "O57": [2.46, 2.87, 9.02], "O58": [6.73, 2.59, 2.36], "O59": [9.47, 3.14, 2.0], "O60": [7.78, 7.21, 5.97], "O61": [6.44, 10.02, 9.43], "O62": [7.67, 7.18, 2.67], "O63": [0.44, 3.57, 6.93], "O64": [4.27, 2.52, 3.14], "O65": [5.5, 8.2, 1.16], "O66": [8.5, 9.8, 5.03], "O67": [2.54, 6.92, 0.66], "O68": [5.88, 3.38, 5.03], "O69": [8.71, 8.76, 7.62], "O70": [2.98, 9.26, 1.77], "O71": [1.73, 5.55, 8.79], "O72": [5.24, 2.89, 0.17], "O73": [3.17, 2.18, 5.63], "O74": [6.64, 7.19, 8.77], "O75": [5.64, 0.32, 1.32], "O76": [7.9, 4.92, 7.66], "O77": [9.32, 6.39, 9.23], "O78": [0.14, 8.65, 1.71], "O79": [5.43, 0.59, 4.91], "O80": [5.48, 1.95, 7.55], "O81": [5.45, 5.27, 1.91], "O82": [2.43, 11.02, 3.89], "O83": [-0.14, 8.08, 4.34], "O84": [3.36, -0.14, 9.6], "O85": [0.92, 1.26, 0.61], "O86": [2.45, 7.29, 6.71], "O87": [10.0, 3.5, 9.45], "O88": [0.29, 0.18, 2.87], "O89": [7.74, 9.83, 1.75], "O90": [5.58, 6.46, 4.23], "O91": [3.52, 10.31, 6.87], "O92": [0.55, 9.61, 6.58], "O93": [10.09, 6.56, 6.64], "O94": [2.58, 4.32, 1.26], "O95": [8.13, 1.36, 0.19], "O96": [7.96, 1.1, 4.1], "O97": [-0.27, 6.12, 2.09], "O98": [4.14, 8.21, 8.82], "O99": [6.49, 10.28, 6.78], "O100": [9.13, 10.2, 9.5], "O101": [7.89, 4.6, 3.61], "O102": [4.93, 7.65, 6.36], "O103": [0.27, 4.95, 4.59], "O104": [1.63, 2.76, 3.06], "O105": [6.18, 9.08, 4.08]}}, "gap_in_hse06_ev": 5.14, "gap_in_r2scan_ev": 4.09, "levels": [{"charges": "0/−1", "above_valence_edge_in_hse06_ev": 5.59, "below_conduction_edge_in_hse06_ev": -0.45, "above_valence_edge_in_r2scan_ev": 4.72, "notes_on_hse06": ["Here it lies above the conduction edge, so charge −1 is at best metastable."]}, {"charges": "−1/−2", "above_valence_edge_in_hse06_ev": 5.05, "below_conduction_edge_in_hse06_ev": 0.09, "above_valence_edge_in_r2scan_ev": 4.3, "notes_on_hse06": ["Here neither charge is the lowest anywhere in the gap."]}, {"charges": "0/−2", "above_valence_edge_in_hse06_ev": 5.32, "below_conduction_edge_in_hse06_ev": -0.18, "above_valence_edge_in_r2scan_ev": 4.51, "notes_on_hse06": ["Here it lies above the conduction edge, so charge −2 is at best metastable."]}], "vertical_levels": [{"from_charge": "−1", "to_charge": "0", "above_valence_edge_in_hse06_ev": 3.74, "below_conduction_edge_in_hse06_ev": 1.4}, {"from_charge": "−2", "to_charge": "−1", "above_valence_edge_in_hse06_ev": 3.24, "below_conduction_edge_in_hse06_ev": 1.9}], "u_by_charge_in_hse06_ev": {"−1": -0.55}, "states_in_hse06": [{"charge": "0", "unpaired_electrons": 0, "lowest_of_the_charges_tried_at_fermi_levels": "throughout the gap", "unpaired_electrons_tried_in_either_method": [0], "starts": {"HSE06": 1, "r²SCAN": 4}, "largest_force_ev_per_angstrom": 0.027}, {"charge": "−1", "unpaired_electrons": 1, "carriers": "bound", "correction_included_in_hse06_ev": 0.2, "atoms_with_most_spin": [{"atom": "Al15", "spin": 0.39, "bonds": "O at 1.85, O at 1.85, O at 1.86, O at 1.98 Å"}, {"atom": "Mg32", "spin": 0.12, "bonds": "O at 1.99, O at 2.00, O at 2.01, O at 2.35 Å"}], "other_minima": [{"uncorrected_energy_over_this_in_hse06_ev": 0.07, "unpaired_electrons": 1}, {"uncorrected_energy_over_this_in_hse06_ev": 0.14, "unpaired_electrons": 1, "carriers": "some spread over the cell"}, {"uncorrected_energy_over_this_in_hse06_ev": 0.32, "unpaired_electrons": 1}], "unpaired_electrons_tried_in_either_method": [1], "starts": {"HSE06": 6, "r²SCAN": 15}, "largest_force_ev_per_angstrom": 0.009, "relaxed_positions_of_atoms_that_moved_over_0.15_angstrom": {"Al15": [3.04, 4.01, 2.84], "Mg32": [3.63, 7.32, 2.19], "O50": [4.75, 4.46, 7.12], "O51": [3.09, 4.57, 4.75], "O81": [5.68, 5.38, 1.8], "O94": [2.5, 4.19, 1.09]}}, {"charge": "−2", "unpaired_electrons": 0, "carriers": "bound", "correction_included_in_hse06_ev": 0.78, "shortest_new_or_shortened_unbridged_contacts_between_the_films_cations": ["Al13–Mg45 at 2.84 Å"], "trapped_pairs": [{"what": "a pair of electrons", "mainly_on": [{"atom": "Al13", "share": 0.37, "bonds": "O at 1.78, O at 1.81, O at 1.88, Mg at 2.84 Å"}, {"atom": "Mg45", "share": 0.1, "bonds": "O at 2.02, O at 2.07, O at 2.14, O at 2.25, O at 2.27, Al at 2.84 Å"}]}], "unpaired_electrons_tried_in_either_method": [0], "starts": {"HSE06": 1, "r²SCAN": 29}, "largest_force_ev_per_angstrom": 0.041, "relaxed_positions_of_atoms_that_moved_over_0.15_angstrom": {"Al3": [3.98, 1.11, 4.19], "Al7": [4.2, 3.55, 5.71], "Al13": [1.78, 3.94, 7.75], "Al15": [3.23, 3.72, 2.78], "Al21": [5.45, 2.03, 1.65], "Al24": [8.25, 2.91, 1.04], "Mg33": [9.57, 1.45, 9.27], "Mg36": [9.3, 4.76, 6.23], "Mg43": [4.45, 3.04, 8.63], "Mg45": [1.52, 3.32, 4.98], "O46": [3.1, 1.22, 1.18], "O50": [4.9, 4.45, 7.11], "O51": [3.35, 4.51, 4.38], "O55": [7.48, 4.44, 0.27], "O58": [6.93, 2.67, 2.3], "O59": [9.53, 3.12, 2.25], "O63": [0.07, 3.55, 7.43], "O64": [4.38, 2.37, 2.98], "O73": [3.24, 1.99, 5.54], "O82": [2.46, 10.95, 3.73], "O87": [9.52, 3.47, 9.96]}}]}